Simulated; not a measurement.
{"property": "capture of carriers at a defect's level", "host": "wurtzite GaN", "formula": "GaN", "space_group": "P6_3mc", "defect": "Ca on a site of Ga next to Mg on a site of Ga", "symbol": "Ca_Ga–Mg_Ga", "level": "(0/-1)", "series": ["Capture at the levels of Ca_Ga–Mg_Ga in wurtzite GaN", "Capture at the (0/-1) level of Ca_Ga in wurtzite GaN, alone and with a neighbouring defect", "Capture at the (0/-1) level of Mg_Ga in wurtzite GaN, alone and with a neighbouring defect"], "method": "Every value is calculated by DFT, and not measured, in our plane-wave PAW DFT code. Each is under its method's name: the screened hybrid HSE06; DD-r²SCAN, which is r²SCAN with a share of 1/ε∞ = 0.184 of unscreened exact exchange; the middle-range hybrid HISS; or plain r²SCAN, whose gap is too narrow. The cell has 156 sites, on r²SCAN's lattice, with one mean-value k-point and smooth cutoffs centred on 480 eV (HSE06 and HISS) and 510 eV (DD-r²SCAN and r²SCAN). Each charge's start came from a search of many sites, shapes and spins in r²SCAN and HSE06, on an earlier build. HSE06 relaxed those starts. To find two states that a downhill path joins, one charge's structure is then given the other charge and relaxed. Each method relaxed both states at those spins, and followed each along the line through the minima, with closed shells kept unpolarised. Lower electronic states were searched for at both minima's structures, and not at the other points. The points take a looser SCF tolerance than the default, which moved a test's energy by under 0.2 meV. Where the carrier leaves its orbital on the defect, the difference of the two curves is extended as a straight line. Levels have Kumagai and Oba's correction (Phys. Rev. B 89, 195205), and count from that method's own band edges. The ions beyond the cell are added, as a second vibration that a point charge displaces, to the relaxation energies, Huang–Rhys factors, light, barriers and cross-sections. Cross-sections follow Alkauskas, Yan and Van de Walle (Phys. Rev. B 90, 075202), on each method's anharmonic curves. All take HSE06's electron–phonon coupling with the bands within 26 meV of the edge, uncorrected for the cell's charge, and a point charge's Sommerfeld factor at HSE06's harmonic mean mass. That analysis is by our own code. There is no spin–orbit coupling, dispersion term, vibrational entropy or narrowing of the gap by vibrations.", "lab_check": {"result": "This kind missed most of the marks that were set before it was compared with measurements. Only its levels passed. The figures are HSE06's, mostly for Si, Ge and GaN, and no gate oxide or silicon nitride was checked.", "levels": "Passed in HSE06 and DD-r²SCAN, and missed in the other two. 55 of 57 were found, and missed by 0.13 eV on average (10% of the gap), and by up to 0.67. DD-r²SCAN's missed by 0.13, HISS's by 0.18 and r²SCAN's by 0.28. Differences within a host missed by 0.14 eV, which is 90% of their mean size, though those over 0.2 eV had the right sign in 93% of pairs. The only three in oxides (Ga₂O₃ and ZnO) were all about 0.4 eV too shallow (34 to 71% of their depth). HSE06's gaps of GaN and AlN are 8% too narrow, and the other hybrids' 5 to 16% too wide. Oxides' gaps may be further off.", "relaxation_energies": "Missed. 20 were too large by 0.17 eV on average (53% of the measured mean), as an offset and not a factor, and the other hybrids' were larger still. In GaN about 0.07 eV of that comes from how the measured ones are defined. Changes within a host were good to 28%, and those over 0.1 eV had the right sign in 96% of pairs. Ten phonon energies were 37% too low, largely as they leave out the ions beyond the cell.", "light": "Missed. All 16 energies were too low, by 0.45 eV on average (17%; DD-r²SCAN's missed by 12% and HISS's by 11%) and by up to 1.3 in ZnO, though changes over 0.2 eV within a host all had the right sign. Ten widths in GaN were within 11% on average, but their order was unreliable.", "cross_sections": "Missed badly. 30 of 44 got a value. The 16 that release under three times their relaxation energy were off by a median factor of 10, and by up to 10⁵. The other 14 were off by a median factor of about 6,000, and by up to 10¹⁰ or more, nearly all too low, as were all 7 at attractive centres.", "barriers": "Missed. The cross-sections' own had a value for only 11, which missed by 0.02 eV on average, or as much as their size. Of the 16 classical barriers on the curves, 8 were under 0.1 eV, and the rest were 0.12 to 2.3 eV. So a high barrier or a small cross-section here doesn't show that the real capture is slow."}, "known_error": "A random sample, of 69 levels of 25 defects, was repeated in HSE06 in a cell about twice as large, at one k-point. In gaps over 2 eV the levels moved by 0.3% of the gap on average, the relaxation energies by 1.5% of their mean and the barriers by 5% of theirs. In narrower gaps those were 1.3%, 7% and 27%, the last mostly in a few cases. Cross-sections typically moved under twofold, but at worst by over 10⁵ (in Ge). By the later, fuller set of those repeats, about one in nine distances between the minima, and one in seven Huang–Rhys factors, moved by 10% or more. Searching 26 crossings in all coordinates changed their barriers by about 20% of their mean, and lowered 5 by over 0.1 eV. In a small cell, VASP's HSE06 repeated 172 sums of the two relaxation energies to 0.3% of their mean in the wider gaps, and to 0.5% in the narrower. In one more it ended in another electronic state, and was 55% higher. A barrier that rests on an extended curve is rough. Searching 61 defects again, with three times the random moves, found a lower state at 7 of their 183 stable charges (4%).", "definitions": "Q is the mass-weighted distance along the straight line from the higher charge's minimum (x = 0) to the lower's (x = 1). A charge's relaxation energy is its energy at the other's structure above its own minimum. Its phonon energy is from the cell's curvature along Q about that minimum, and its Huang–Rhys factor counts the phonons in its relaxation. A barrier on the curves is the least classical energy at which the two states meet, with the carrier at its band's edge. Tunnelling or a crossing off the line can make a real activation energy far lower, and a repulsive centre's field adds to it. Marcus's is (released − λ)²/4λ, for the mean relaxation energy λ, where the two are within twofold. A capture is inverted if it releases more than the final charge's relaxation energy. Light's energies are vertical ones, between the level and that band's edge. They're given where they lie in the gap and both charges keep the carrier on the defect, and don't show that it glows. A width is at half height, for a Gaussian. It takes one vibration along the line for all those in the cell, and so is narrower than they would give wherever soft and stiff ones both take part. A cross-section is for direct capture by many phonons alone, into one final structure, and is the coefficient over √(3kT/m), with the density-of-states mass. It leaves out capture through excited or hydrogen-like states, other vibrations, Auger capture and light, so a real one can be far larger. The carrier is taken to be in its band, though many oxides trap holes by themselves. A host's atom between the sites, with an empty site beside it, has sometimes just swung aside by about 1 Å, with its bonds whole. A small v is a vacancy.", "notes_with_values_in_HSE06_unless_they_name_another_method": ["Some of these results are doubtful; see the notes after them."], "band_gap_eV": {"HSE06": 3.21, "DD-r²SCAN": 3.69, "HISS": 4.06, "r²SCAN": 2.36}, "level_above_valence_band_eV": {"HSE06": 0.38, "DD-r²SCAN": 0.67, "HISS": 0.74, "r²SCAN": 0.12}, "distance_between_the_minima_u½Å": {"HSE06": 1.88, "DD-r²SCAN": 1.94, "HISS": 2.02, "r²SCAN": 0.52}, "longest_move_of_an_atom_Å": {"HSE06": 0.15, "DD-r²SCAN": 0.15, "HISS": 0.14, "r²SCAN": 0.03}, "part_of_each_relaxation_energy_from_ions_beyond_the_cell_eV": 0.14, "states": [{"charge": 0, "net_spin_μB": 2, "structure_in_HSE06": "One Mg lies on a 4-fold site of Ga, with 4 N at 2.00 to 2.09 Å. One Ca lies on a 4-fold site of Ga, with 4 N at 2.19 to 2.27 Å. Those two atoms are 3.16 Å apart.", "relaxation_is_a_rough_one_from_an_extended_curve_in": "HSE06 and DD-r²SCAN", "relaxation_energy_eV": {"HSE06": 0.5, "DD-r²SCAN": 0.52, "HISS": 0.68, "r²SCAN": 0.16}, "phonon_energy_meV": {"HSE06": 30, "DD-r²SCAN": 31, "HISS": 33, "r²SCAN": 22}, "Huang_Rhys_factor": {"HSE06": 13.0, "DD-r²SCAN": 14.0, "HISS": 18.0, "r²SCAN": 2.3}}, {"charge": -1, "net_spin_μB": 1, "structure_in_HSE06": "One Mg lies on a 4-fold site of Ga, with 4 N at 2.01 to 2.09 Å. One Ca lies on a 4-fold site of Ga, with 4 N at 2.21 to 2.26 Å. Those two atoms are 3.17 Å apart.", "relaxation_energy_eV": {"HSE06": 0.6, "DD-r²SCAN": 0.65, "HISS": 0.75, "r²SCAN": 0.17}, "phonon_energy_meV": {"HSE06": 34, "DD-r²SCAN": 34, "HISS": 36, "r²SCAN": 30}, "Huang_Rhys_factor": {"HSE06": 15.0, "DD-r²SCAN": 16.0, "HISS": 18.0, "r²SCAN": 2.5}}], "electron_capture": {"reaction": "Ca_Ga–Mg_Ga(0) + e⁻ → Ca_Ga–Mg_Ga(-1)", "centre": "neutral", "energy_released_eV": {"HSE06": 2.83, "DD-r²SCAN": 3.02, "HISS": 3.32, "r²SCAN": 2.25}, "barrier_rests_on_an_extended_curve_in": "HSE06, DD-r²SCAN, HISS and r²SCAN", "barrier_on_the_curves_eV": {"r²SCAN": "over 2.5"}, "Marcus's_barrier_eV": {"HSE06": 2.37, "DD-r²SCAN": "over 2.5", "HISS": 2.37, "r²SCAN": "over 2.5"}, "emitted_light_eV": {"HSE06": 2.23, "DD-r²SCAN": 2.37, "HISS": 2.57, "r²SCAN": 2.08}, "its_width_at_0_K_eV": {"HSE06": 0.4, "DD-r²SCAN": 0.41, "HISS": 0.44, "r²SCAN": 0.28}, "absorbed_light_that_frees_the_carrier_eV": {"HISS": 4.0}, "doubts_on_the_cross_section": "In HSE06 the capture releases over three times its relaxation energy, where one vibration gives far too little, and other routes usually take over. The coupling along the line is very weak, as it is where symmetry forbids it, so other vibrations, or a band just past the edge, may carry the capture.", "direct_multiphonon_cross_section_at_300_K_cm²": {"HSE06": "under 1e-24", "DD-r²SCAN": "under 1e-24", "HISS": "under 1e-24", "r²SCAN": "under 1e-24"}, "in_HSE06": {"coupling_eV_per_u½Å": 0.0008, "coupling_taken_at": "Ca_Ga–Mg_Ga(0)", "Sommerfeld_factor_at_300_K": 1.0}}, "hole_capture": {"reaction": "Ca_Ga–Mg_Ga(-1) + h⁺ → Ca_Ga–Mg_Ga(0)", "centre": "attractive", "energy_released_eV": {"HSE06": 0.38, "DD-r²SCAN": 0.67, "HISS": 0.74, "r²SCAN": 0.12}, "barrier_rests_on_an_extended_curve_in": "HSE06, DD-r²SCAN and HISS", "barrier_on_the_curves_eV": {"HSE06": 0.01, "DD-r²SCAN": 0.01, "HISS": 0.0, "r²SCAN": 0.0}, "Marcus's_barrier_eV": {"HSE06": 0.01, "DD-r²SCAN": 0.0, "HISS": 0.0, "r²SCAN": 0.0}, "emitted_light_eV": {"HISS": 0.06}, "absorbed_light_that_frees_the_carrier_eV": {"HSE06": 0.99, "DD-r²SCAN": 1.32, "HISS": 1.49, "r²SCAN": 0.29}, "doubts_on_the_cross_section": "A value over 3.2e-14 cm² passes what s-wave scattering allows at 300 K, so it only shows that the capture is very fast.", "direct_multiphonon_cross_section_at_300_K_cm²": {"HSE06": 3e-13, "DD-r²SCAN": 3.5e-13, "HISS": 4.2e-13, "r²SCAN": 7.8e-14}, "its_range_among_the_hybrids_in_decades": 0.1, "in_HSE06": {"coupling_eV_per_u½Å": 0.051, "coupling_taken_at": "Ca_Ga–Mg_Ga(0)", "Sommerfeld_factor_at_300_K": 12.0, "coefficient_at_300_K_cm³_per_s": 3.1e-06, "cross_section_cm²": {"150 K": 6.9e-13, "450 K": 1.8e-13}, "its_activation_energy_near_300_K_eV": -0.03}}, "agreement_between_methods": {"the_level_lies": {"in the gap's lower half": "HSE06, DD-r²SCAN, HISS and r²SCAN"}, "the_lower_barrier_on_the_curves_is": {"the hole's": "HSE06, DD-r²SCAN, HISS and r²SCAN"}, "the_electron's_capture_is": {"inverted": "HSE06, DD-r²SCAN, HISS and r²SCAN"}, "the_hole's_capture_is": {"not inverted": "HSE06 and r²SCAN", "inverted": "DD-r²SCAN and HISS"}, "range_of_λ_among_the_hybrids_as_percent_of_its_mean": 27}, "atoms_in_HSE06": {"orbital_that_takes_the_carrier": "By Löwdin's projections at x = 0.5 and one k-point, which can make like atoms differ, it has 54% on N7 (mostly p), 7% on N10 (mostly p) and 6% on N9 (mostly p), and 9% on the half of the atoms that is furthest from the defect.", "bonds_and_near_distances_that_change_most_Å_from_0_to_-1": ["Ga1–N7 1.990 → 1.907", "Ga2–N7 1.958 → 1.888", "N7–Ga3 1.955 → 1.885", "N3–Ca1 2.978 → 3.047", "N7–Ca1 2.266 → 2.206", "Ga2–N8 1.931 → 1.965"], "columns": "atom | place at x = 0, in Å from the defect's middle | move to x = 1, in Å | moments at x = 0 and 1, in μB | Bader charges likewise", "nearest_atoms": ["Mg1 | 0.82 -0.43 -1.28 | -0.01 0.00 0.00 | 0.02 0.02 | 1.68 1.68", "Ca1 | -0.82 0.43 1.28 | 0.08 0.02 0.05 | 0.13 0.07 | 1.48 1.46", "N1 | 2.48 0.56 -1.79 | 0.00 0.00 -0.01 | 0.01 0.01 | -1.80 -1.81", "N2 | 0.78 -2.37 -1.79 | 0.00 -0.01 -0.01 | 0.01 0.01 | -1.80 -1.81", "N3 | -0.91 0.55 -1.70 | 0.00 0.00 -0.02 | 0.02 0.00 | -1.81 -1.83", "N4 | 1.09 -0.60 0.79 | 0.04 -0.02 -0.02 | 0.70 0.70 | -1.39 -1.39", "N5 | -0.81 2.56 0.77 | 0.00 0.03 -0.01 | 0.02 0.01 | -1.74 -1.74", "N6 | -0.81 0.49 3.53 | 0.01 0.01 0.05 | 0.01 0.00 | -1.74 -1.74", "N7 | -2.75 -0.61 0.71 | 0.12 0.07 0.04 | 0.65 0.01 | -1.33 -1.74", "Ga1 | -2.48 -0.43 -1.25 | 0.00 0.00 0.11 | 0.02 0.00 | 1.67 1.68", "Ga2 | -2.45 -2.37 1.51 | -0.02 0.09 -0.04 | 0.02 0.00 | 1.67 1.68", "Ga3 | -4.11 0.54 1.51 | 0.07 -0.06 -0.04 | 0.02 0.00 | 1.68 1.68", "N8 | -0.82 -3.17 0.84 | -0.01 0.00 0.00 | 0.00 0.00 | -1.69 -1.69", "N9 | -4.04 -3.21 0.83 | 0.00 -0.01 0.01 | 0.05 0.00 | -1.66 -1.69", "N10 | -5.63 -0.43 0.83 | -0.02 0.01 0.01 | 0.06 0.00 | -1.66 -1.69"]}, "curves_in_HSE06": {"columns": "x | Q in u½Å | the cell's energy in eV above its own minimum, of Ca_Ga–Mg_Ga(0) | of Ca_Ga–Mg_Ga(-1). Brackets mark a point that the curve leaves out, as one charge's electrons are changing their state there or before it, and a dash one that wasn't obtained.", "points": ["-2.59 | -4.87 | 2.584 | –", "-1.89 | -3.54 | 1.392 | –", "-1.24 | -2.32 | 0.601 | –", "-0.63 | -1.18 | 0.154 | (1.048)", "0.00 | 0.00 | 0.000 | 0.458", "0.25 | 0.47 | 0.022 | 0.262", "0.50 | 0.94 | 0.084 | 0.118", "0.75 | 1.41 | (0.164) | 0.030", "1.00 | 1.88 | (0.220) | 0.000", "1.54 | 2.90 | (0.392) | 0.145", "2.10 | 3.95 | (0.844) | 0.605", "2.67 | 5.01 | – | 1.403", "3.26 | 6.13 | – | 2.600"]}, "host_crystal": {"primitive_cell_Å": ["3.1839 0.0000 0.0000", "-1.5920 2.7574 0.0000", "0.0000 0.0000 5.1846"], "supercell_matrix": [[3, -1, 1], [-2, -3, 2], [1, -2, -2]], "nearest_image_Å": 12.6, "means_over_directions_in_r²SCAN": {"optical_permittivity": 5.43, "static_permittivity": 9.95, "mean_longitudinal_optical_phonon_meV": 91}, "masses_of_one_band_and_valley_in_HSE06": {"electron": {"density_of_states": 0.2, "harmonic_mean": 0.2}, "hole": {"density_of_states": 1.4, "harmonic_mean": 0.51}}}, "notes_on_the_results": {"notes_with_values_in_HSE06_unless_they_name_another_method": ["In r²SCAN the carrier's orbital reaches across much of the cell, so its values may depend on the cell's size."]}, "run_times": ["HSE06 relaxation and search for lower electronic states in our DFT code, 3 runs (156 atoms): 27 to 32 s each on one H100.", "HSE06 in our DFT code: both charges' relaxations, the points of both curves, and the searches for lower electronic states (156 atoms): 224 s on one H100.", "HSE06 relaxation of the perfect supercell, and band edges in the primitive cell, in our DFT code (156 atoms): 19 s on one H200.", "HSE06 electron–phonon couplings with the band edges in our DFT code (156 atoms): 157 s on one H100.", "DD-r²SCAN in our DFT code: both charges' relaxations, the points of both curves, and the searches for lower electronic states (156 atoms): 237 s on one H100.", "DD-r²SCAN relaxation of the perfect supercell, and band edges in the primitive cell, in our DFT code (156 atoms): 17 s on one H200.", "HISS in our DFT code: both charges' relaxations, the points of both curves, and the searches for lower electronic states (156 atoms): 274 s on one H100.", "HISS relaxation of the perfect supercell, and band edges in the primitive cell, in our DFT code (156 atoms): 28 s on one H200.", "r²SCAN in our DFT code: both charges' relaxations, the points of both curves, and the searches for lower electronic states (156 atoms): 955 s on 32 vCPUs (Intel Xeon 6975P-C).", "r²SCAN relaxation of the perfect supercell, and band edges in the primitive cell, in our DFT code (156 atoms): 12 s on one H200."]}